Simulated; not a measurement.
{"formula": "MgCd2O3", "space_group": "Cc", "property": "piezoelectric response", "method": {"name": "r²SCAN, from the Berry phases and stresses of strained cells, the Born charges and the vibrations at Γ, at 0 K", "program": "dft", "known_error": "In our tests of r²SCAN on three crystals like wurtzite, d₃₃ was 2 to 20% from the measured one, and a soft crystal's coefficients, or those whose electrons' and atoms' parts largely cancel, can be much further off."}, "notes": ["The coefficients are the independent ones of one domain, in Voigt's notation, with x along a and y in the plane of a and b. e is for a held strain, and d for a free crystal. Both change sign in the inverted crystal.", "The remaining notes are on the crystal's structure and ground state.", "The gap of an oxide of Zn, Cd, In or tetravalent Sn in r²SCAN is often half the real one."], "caution": "The crystal's structure or ground state is in some doubt; see the notes after the results.", "values": {"largest_longitudinal_e_C_per_m2": 1.03, "largest_longitudinal_d_pC_per_N": 12.0, "largest_shear_d_pC_per_N": 21.1, "size_of_hydrostatic_d_pC_per_N": 0.6, "largest_longitudinal_g_mV_m_per_N": 125, "largest_thickness_coupling_k2_percent": 7.6, "largest_shear_thickness_coupling_k2_percent": 18.6, "largest_clamped_film_e31f_C_per_m2": 1.02, "largest_harvesting_figure_GPa": 12.9, "e_C_per_m2": {"e11": -0.7, "e12": 0.73, "e13": -0.01, "e15": -0.47, "e24": -0.48, "e26": 0.69, "e31": -0.45, "e32": -0.5, "e33": 1.03, "e35": 0.04}, "d_pC_per_N": {"d11": -8.7, "d12": 9.2, "d13": -0.5, "d15": -8.9, "d24": -9.7, "d26": 16.7, "d31": -5.5, "d32": -5.8, "d33": 11.9, "d35": 2.1}, "elastic_constants_GPa": {"C11": 160, "C12": 97.4, "C13": 80.6, "C22": 163, "C23": 84.9, "C33": 164, "C44": 23.8, "C55": 21.3, "C66": 32.5, "C15": 17.9, "C25": -12.9, "C35": 1.3, "C46": -15.0}}, "structure": {"cell": {"a": 5.968, "b": 10.457, "c": 5.924, "beta": 108.53}, "sites": [["Mg", "4a", 0, 0.0795, 0], ["Cd", "4a", 0.0026, 0.2433, 0.4986], ["Cd", "4a", 0.4964, 0.0841, 0.4985], ["O", "4a", 0.1088, 0.0676, 0.3522], ["O", "4a", 0.1174, 0.2349, 0.8893], ["O", "4a", 0.1526, 0.4147, 0.3887]], "relaxed_in": "r²SCAN", "starting_structure": "a calculated one from the Alexandria database"}, "ground_state": {"method": "r²SCAN", "program": "dft", "energy_above_hull_meV_per_atom": 108, "magnetic_order": "none"}, "notes_on_the_results": {"notes": ["The longitudinal e is largest in size along (x, y, z) = (0.01, 0.00, 1.00), at +1.03 C/m². Of that, −0.64 comes from the electrons with the atoms held, and +1.67 from the atoms' shifts, to which the vibration at 360 cm⁻¹ (88% O, by kinetic energy) gives +0.86.", "A plate's most nearly longitudinal thickness vibration has a coupling k² of up to 7.6%, with the plate's normal along (x, y, z) = (0.01, 0.00, 1.00). Along it, the static permittivity with the cell held is 8.8, and the stiffness against stretching is 164 GPa. A shear thickness vibration's k² is up to 18.6%, with the normal along (x, y, z) = (−0.27, 0.51, 0.82). Its motion is along (x, y, z) = (−0.40, 0.70, −0.59), with an e of 0.87 C/m² in size and a stiffness at zero field of 42.5 GPa. The static permittivity along that normal is 8.9.", "In a film that its substrate holds in the plane, the transverse coefficient e₃₁,f, which is the charge on its faces for a stretch in the plane, is up to 1.02 C/m² in size, with the film's normal along (x, y, z) = (0.94, 0.00, 0.35). With that normal, e₃₁,f is +1.02 C/m² for a stretch along (x, y, z) = (0.00, 1.00, 0.00), against +0.88 for one across that. Of the +1.02, −0.64 comes from the electrons with the atoms held, and +1.66 from the atoms' shifts. The harvesting figure e₃₁,f²/ε is up to 12.9 GPa, with the normal along (x, y, z) = (0.94, 0.00, 0.35), where the film's relative permittivity is 9.2.", "In size, the largest longitudinal d is 12.0 pC/N, along (x, y, z) = (0.02, 0.00, 1.00). The largest voltage coefficient g of a plate with electrodes on its faces, which is d over the free crystal's permittivity, both along its normal, is 125 mV m/N, along (x, y, z) = (0.04, 0.00, 1.00). The largest shear coefficient of any cut is 21.1 pC/N in size, with the field along (x, y, z) = (−0.81, 0.00, 0.58), and the shear in the plane normal to the field. The hydrostatic coefficient, which is the polarisation that an equal pressure on all sides gives, is 0.6 pC/N in size.", "The remaining notes are on the crystal's structure and ground state.", "Another structure of this formula, one from Alexandria in space group Cmc2_1, lies 23 meV per atom below the crystal."]}, "run_times": {"this_property": ["r²SCAN DFPT Γ-point phonons, permittivity and Born charges with their ground state (12 atoms, 135 k-points, 525-point k-mesh for the density and further k-points of its own for the field's response): 4.7 min on 16 vCPUs (AMD EPYC).", "r²SCAN single point with Berry-phase polarisation, 5 runs (12 atoms, 6×6×6 k-mesh): 20 to 34 s each on 4 vCPUs (AMD EPYC), summing to 2.3 min.", "r²SCAN single point with Berry-phase polarisation, 4 runs (12 atoms, 6×6×6 k-mesh): 12 to 16 s each on 16 vCPUs (AMD EPYC), summing to 56 s.", "Together these used 1.7 vCPU-hours."]}}